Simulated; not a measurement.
{"formula": "MgNi3As2", "space_group": "C2/m", "property": "electric field gradients and quadrupole couplings", "method": {"name": "r²SCAN", "program": "our DFT code", "known_error": "In our tests on 74 crystals, 83 quadrupole couplings of various elements lay typically 10% from the measured ones, and within 25% four times in five, though small ones can be far off."}, "notes": ["The gradients are for atoms at rest. Vzz is the tensor's principal value of largest size. A coupling is the size of eQVzz/h, for the isotope's tabulated quadrupole moment Q (Stone, IAEA, INDC(NDS)-0833, 2021). A site's number counts its element's sites in the structure's order."], "caution": "Some of these results are doubtful; see the notes after them.", "structure": {"cell": {"a": 15.459, "b": 3.658, "c": 9.234, "beta": 106.25}, "sites": [["Mg", "2a", 0, 0, 0], ["Mg", "4i", 0.1599, 0, 0.7056], ["Ni", "2d", 0, 0.5, 0.5], ["Ni", "4i", 0.0445, 0, 0.3232], ["Ni", "4i", 0.2197, 0, 0.3887], ["Ni", "4i", 0.3174, 0, 0.0338], ["Ni", "4i", 0.3885, 0, 0.81], ["As", "4i", 0.1951, 0, 0.1332], ["As", "4i", 0.3615, 0, 0.5417], ["As", "4i", 0.456, 0, 0.2162]], "relaxed_in": "r²SCAN", "starting_structure": "a calculated one from the Alexandria database"}, "values": {"sites": {"Mg1": {"Vzz_1e21_V_per_m2": 1.55, "asymmetry": 0.77, "isotope": "25Mg", "quadrupole_coupling_size_MHz": 7.48, "highest_NQR_line_MHz": 2.05}, "Mg2": {"Vzz_1e21_V_per_m2": 0.59, "asymmetry": 0.29, "isotope": "25Mg", "quadrupole_coupling_size_MHz": 2.86, "highest_NQR_line_MHz": 0.845}, "Ni1": {"Vzz_1e21_V_per_m2": -4.31, "asymmetry": 0.38, "isotope": "61Ni", "quadrupole_coupling_size_MHz": 16.9, "highest_NQR_line_MHz": 8.64}, "Ni2": {"Vzz_1e21_V_per_m2": -3.24, "asymmetry": 0.05, "isotope": "61Ni", "quadrupole_coupling_size_MHz": 12.7, "highest_NQR_line_MHz": 6.34}, "Ni3": {"Vzz_1e21_V_per_m2": 1.54, "asymmetry": 0.43, "isotope": "61Ni", "quadrupole_coupling_size_MHz": 6.02, "highest_NQR_line_MHz": 3.1}, "Ni4": {"Vzz_1e21_V_per_m2": 3.37, "asymmetry": 0.74, "isotope": "61Ni", "quadrupole_coupling_size_MHz": 13.2, "highest_NQR_line_MHz": 7.18}, "Ni5": {"Vzz_1e21_V_per_m2": -2.72, "asymmetry": 0.2, "isotope": "61Ni", "quadrupole_coupling_size_MHz": 10.7, "highest_NQR_line_MHz": 5.36}, "As1": {"Vzz_1e21_V_per_m2": 6.87, "asymmetry": 0.85, "Vzz_axis": "at 77° to its shortest bond (to Ni)", "isotope": "75As", "quadrupole_coupling_size_MHz": 51.7, "highest_NQR_line_MHz": 28.8}, "As2": {"Vzz_1e21_V_per_m2": -6.7, "asymmetry": 0.26, "Vzz_axis": "towards a neighbouring Ni", "isotope": "75As", "quadrupole_coupling_size_MHz": 50.4, "highest_NQR_line_MHz": 25.5}, "As3": {"Vzz_1e21_V_per_m2": 7.59, "asymmetry": 0.12, "Vzz_axis": "at 72° to its shortest bond (to Ni)", "isotope": "75As", "quadrupole_coupling_size_MHz": 57.1, "highest_NQR_line_MHz": 28.6}}}, "ground_state": {"method": "r²SCAN", "program": "our DFT code", "energy_above_hull_meV_per_atom": 12, "magnetic_order": "none"}, "notes_on_the_results": {"notes": ["By Löwdin's projections, As1's p orbital along the axis of Vzz holds 1.37 electrons, and the two across it 1.37 each on average; As2's p orbital along the axis of Vzz holds 1.37 electrons, and the two across it 1.35 each on average; As3's p orbital along the axis of Vzz holds 1.39 electrons, and the two across it 1.40 each on average. These counts move charge from anions to cations, so they compare only between sites with like neighbours, and to about 0.03 electron. In our tests an imbalance of under 0.2 electron followed the gradient poorly.", "The gradient at Ni1, Ni2, Ni3, Ni4 and Ni5 is less sure than the known error says. In our repeats of gradients over 0.3 × 10²¹ V/m² that passed our other checks, our DFT code's and VASP's sizes differed by over a quarter at 17 of 48 sites of Ni and 12 of 44 of Ir, against 4% of all others.", "At Mg1, Mg2, Ni1, Ni2, Ni3, Ni4 and Ni5, a coarser mesh of k-points may change the gradient by up to a quarter, or by 0.04 × 10²¹ V/m² where it is small.", "Where the asymmetry is near 1, Vzz's sign and axis say little."]}, "run_times": {"this_property": ["Our DFT code, r²SCAN single point with electric field gradients, 2 runs (18 atoms): 72 s (432 k-points) and 2.2 min (960 k-points) on 16 vCPUs (Intel Xeon).", "Our DFT code, r²SCAN single point (18 atoms, 432 k-points): 98 s on 16 vCPUs (Intel Xeon).", "Together these used 81 vCPU-minutes."]}}